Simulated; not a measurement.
{"formula": "CrNi9Si2", "space_group": "P4/mmm", "property": "optical response and colour of a metal", "method": {"name": "r²SCAN", "program": "dft", "known_error": "In our tests on 21 metals, its reflectance near 633 nm missed the measured one by 4 percentage points in the median, but by 19 to 28 in copper, TiN and AuAl₂, and in an earlier test by 38 in VN."}, "notes": ["The spectrum is that of independent particles, without local fields or spin–orbit coupling. The free electrons' damping isn't calculated, but taken as 0.1 eV. The transitions between bands are smeared by 0.1 eV, and their lifetimes, which would smooth peaks and dips, are left out.", "A reflectance is a flat surface's at normal incidence, and the colour is that of its mirror reflection in daylight. They and ε are means over polarisations. The film is free-standing and has that mean ε, and the sunlight is AM1.5G. The sphere is far smaller than the wavelength, and a value for a range is a mean over photon energy.", "These are the figures of the magnetic order that is given, and can change much with that order. The plasma energy and colour can be far off if the moments are false.", "The lowest plasmon is taken as the first energy at which ε₁ rises through zero with an ε₂ under 2, or under 5 if that zero is sharp. The strongest peak of energy loss can lie far higher. Over 8 eV ε₁ often grazes zero, so the plasmon can be many eV wide, and another zero could have counted. Its energy hasn't been tested against measurement.", "The remaining notes are on the crystal's structure and ground state.", "r²SCAN puts the magnetic metals Cr, Fe and Co too low in energy beside many of their compounds, so one that has been made can seem unstable, most of all where that element is among its competing phases.", "r²SCAN can give a metal moments that are too large, or that the real one lacks, and can choose the wrong order."], "caution": "The crystal's structure or ground state is in some doubt; see the notes after the results.", "values": {"unscreened_plasma_energy_of_free_electrons_eV": 2.33, "least_unscreened_plasma_energy_over_polarisations_eV": 2.01, "polarisation_of_plasmon_and_onset": "across c", "lowest_plasmon_eV": 19.4, "interband_onset_eV": null, "reflectance_percent": {"450 nm": 62, "550 nm": 64, "633 nm": 68, "650 nm": 68}, "permittivity_at_633_nm": {"ε1": -12, "ε2": 30}, "interband_ε2": {"0.5 eV": 65, "0.75 eV": 58, "1 eV": 64, "1.25 eV": 52, "1.5 eV": 50, "2 eV": 28, "3 eV": 13, "5 eV": 6.9}, "plasmonic_quality_−ε1/ε2_at_633_nm": 0.4, "colour_CIELAB": {"L*": 84, "a*": 2, "b*": 2, "C*": 3}, "sunlight_absorbed_by_an_opaque_piece_percent": 34, "daylight_through_a_10_nm_film_percent": 17, "width_of_hyperbolic_range_eV": 0.0, "absorption_of_a_small_sphere_in_water_um2_per_um3": {"400 to 700 nm": 13, "700 to 1350 nm": 2.8}, "mean_interband_ε2_from_800_to_2500_nm": 58}, "structure": {"cell": {"a": 3.487, "c": 10.431}, "sites": [["Cr", "1a", 0, 0, 0], ["Ni", "1c", 0.5, 0.5, 0], ["Ni", "2e", 0, 0.5, 0.5], ["Ni", "2h", 0.5, 0.5, 0.3357], ["Ni", "4i", 0, 0.5, 0.1705], ["Si", "2g", 0, 0, 0.3349]], "relaxed_in": "r²SCAN", "starting_structure": "a calculated one, made by putting other elements into a structure from the Materials Project or the Crystallography Open Database and relaxing it with the learned potential PET-OMat"}, "ground_state": {"method": "r²SCAN", "program": "dft", "energy_above_hull_meV_per_atom": 21, "magnetic_order": "ferromagnetic", "kind_of_order_is_decided_in_this_method": false}, "notes_on_the_results": {"notes": ["The free electrons' plasma energy is 2.33 eV (2.5 across c and 2.0 along c). The plasmon is given for light polarised across c, where the crystal conducts best. That polarisation's ε₁ first rises through zero at 0.38 eV, but with an ε₂ of 88 that is too damped to count as a plasmon. The lowest zero that is sharp, or has little loss, is the plasmon at 19.40 eV.", "For light polarised across c, the ε₂ of the transitions between bands is already over 1 at 0.3 eV, the lowest energy that is looked at, so no onset is given. A clear window, in which it stays under 1 just above the plasmon, is looked for only where the plasmon lies under 5 eV.", "The absorption of a small sphere of it in water has no strong, clear peak between 0.5 and 5 eV, but rises to 62 μm² per μm³ by 5 eV. The sphere's plasmon needs ε₁ near −3.5 and a small ε₂.", "From 4.97 eV to 5.41 eV, ε₁ is negative for one polarisation and positive for another, and that is the widest of several such stretches. But to count as hyperbolic it has to be larger in size than ε₂ in both, and no such range is 0.05 eV wide. Within that stretch it comes nearest at 5.19 eV, where ε is 0.63 + 6.8i across c and −0.62 + 6.8i along c.", "The remaining notes are on the crystal's structure and ground state.", "The magnetic order is undecided, since the lowest states are too close to rank with confidence."]}, "run_times": {"this_property": ["r²SCAN single point with independent-particle optics (12 atoms, 784 k-points, 196-point k-mesh for the optics, 189 bands, k·p interpolation between the k-points, spin-polarised): 68 s on 16 vCPUs (AMD EPYC)."]}}